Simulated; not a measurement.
{"formula": "Tb3Si2O6Cl5", "space_group": "C2/m", "property": "band gap under pressure", "method": {"name": "r²SCAN, from cells of slightly less and more volume with the shape and atoms relaxed, at 0 K", "program": "our DFT code", "known_error": "In our tests of r²SCAN on nine mostly stiff crystals without moments, the gap's dE/d ln V was on average 1.0 eV from the measured one and its dE/dP 7 meV per GPa, though a soft crystal's error per GPa can be many times that; none of those tests used our PAW files with 4f in the core."}, "notes": ["The remaining notes are on the crystal's structure and ground state.", "Tb is calculated as trivalent, with its 4f electrons held in the core, so their moment and levels are left out. Its PAW file is pslibrary's, regenerated with an added f projector that was set by agreement with VASP.", "Tb's filled 4f level can really lie above the anions' bands, and narrow the gap greatly.", "The gap in r²SCAN is usually too narrow, unless a real 4f level lies inside it."], "caution": "Some of these results are doubtful; see the notes after them.", "values": {"gap_slope_with_pressure_meV_per_GPa": null, "gap_slope_with_log_volume_eV": null, "least_direct_gap_slope_with_log_volume_eV": null, "hydrostatic_bulk_modulus_GPa": 57.2}, "structure": {"cell": {"a": 10.576, "b": 10.418, "c": 11.677, "beta": 103.21}, "sites": [["Tb", "4e", 0.25, 0.25, 0], ["Tb", "8j", 0.1669, 0.2486, 0.6694], ["Si", "8j", 0.0363, 0.1453, 0.144], ["O", "4g", 0, 0.142, 0], ["O", "4i", 0.0479, 0, 0.1935], ["O", "8j", 0.0872, 0.2187, 0.8281], ["O", "8j", 0.1744, 0.2177, 0.1718], ["Cl", "4i", 0.2233, 0, 0.6658], ["Cl", "4i", 0.3133, 0, 0.0029], ["Cl", "4i", 0.3779, 0, 0.3581], ["Cl", "8j", 0.1055, 0.2189, 0.4201]], "relaxed_in": "r²SCAN", "starting_structure": "a calculated one from the Materials Project"}, "ground_state": {"method": "r²SCAN", "program": "our DFT code", "energy_above_hull_meV_per_atom": 0, "band_gap_eV": 5.22, "magnetic_order_without_4f_moments": "none"}, "notes_on_the_results": {"notes": ["With 2% less and more volume (steps of 0.02 in ln V), and the shape and atoms relaxed, the pressure changes by +1.17 and −1.12 GPa, which is a bulk modulus of 57.2 GPa. Each 1% of volume changes a by 0.20%, b by 0.46% and c by 0.33%, and the angles too.", "The r²SCAN gap changes by +42 meV when squeezed and by −59 meV when stretched. Those make no single slope. The squeezed side alone gives a dE/d ln V of −2.11 eV and the stretched side −2.95, and neither counts as a result.", "The least direct gap changes by +40 meV when squeezed and by −79 meV when stretched. Those make no single slope. The squeezed side alone gives a dE/d ln V of −1.99 eV and the stretched side −3.95, and neither counts as a result."]}, "run_times": {"this_property": ["Our DFT code, r²SCAN relaxation in a fixed cell, 9 runs (32 atoms, 72 k-points): from 25 s (2 steps) to 63 s (6 steps) on 16 vCPUs (AMD EPYC), summing to 6.3 min.", "Our DFT code, r²SCAN single point with band energies, 3 runs (32 atoms, 18 k-points, bands at 33 k-points): 15 to 17 s each on 16 vCPUs (AMD EPYC), summing to 47 s.", "Together these used 1.9 vCPU-hours."]}}